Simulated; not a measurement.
{"formula": "CaAu2Ge2", "space_group": "I4/mmm", "property": "electric field gradients and quadrupole couplings", "method": {"name": "r²SCAN", "program": "dft", "known_error": "These runs use's own PAW data, which differ from the ground state's."}, "notes": ["The gradients are for atoms at rest. Vzz is the tensor's principal value of largest size. A coupling is the size of eQVzz/h, for the isotope's tabulated quadrupole moment Q (Stone, IAEA, INDC(NDS)-0833, 2021).", "Spin–orbit coupling is left out, which can move the gradients at and beside Au. In our tests it moved some heavy elements' by next to nothing, and Bi's in Bi₂Se₃ by over half.", "The remaining notes are on the crystal's structure and ground state.", "A crystal with this formula and space group has been made, but this one began from another, predicted structure, and needn't have the same arrangement of atoms."], "caution": "Some of these results are doubtful; see the notes after them.", "structure": {"cell": {"a": 4.117, "c": 12.282}, "sites": [["Ca", "2a", 0, 0, 0], ["Au", "4e", 0, 0, 0.3904], ["Ge", "4d", 0, 0.5, 0.25]], "relaxed_in": "r²SCAN", "starting_structure": "a calculated one from the Alexandria database"}, "values": {"sites": {"Ca": {"Vzz_1e21_V_per_m2": 2.75, "asymmetry": 0.0, "isotope": "43Ca", "quadrupole_coupling_size_MHz": 2.71, "highest_NQR_line_MHz": 0.581}, "Au": {"Vzz_1e21_V_per_m2": -25.8, "asymmetry": 0.0, "Vzz_axis": "along c (towards a neighbouring Au)", "isotope": "197Au", "quadrupole_coupling_size_MHz": 341, "highest_NQR_line_MHz": 170}, "Ge": {"Vzz_1e21_V_per_m2": -7.52, "asymmetry": 0.0, "isotope": "73Ge", "quadrupole_coupling_size_MHz": 35.7, "highest_NQR_line_MHz": 5.94}}}, "ground_state": {"method": "r²SCAN", "program": "dft", "energy_above_hull_meV_per_atom": 132, "magnetic_order": "none"}, "notes_on_the_results": {"notes": ["By Löwdin's projections in the DFT code, Au's d orbitals hold 9.60 electrons, and dxy + dx²−y² − (dxz + dyz)/2 − dz² is 0.00, with z along the axis of Vzz. These counts move charge from anions to cations, so they compare only between sites with like neighbours, and to about 0.03 electron. A positive imbalance makes Vzz more positive, but uneven p orbitals, which aren't counted, often outweigh it.", "The gradient at Au is less sure than the known error says. Those of linear gold(I) were 11 to 38% too small, and those of square-planar gold(III) up to 1.9 mm/s off, most of all where the measured one is near zero.", "At Ca and Ge, a coarser mesh of k-points may change the gradient by up to a quarter, or by 0.04 × 10²¹ V/m² where it is small.", "The remaining notes are on the crystal's structure and ground state.", "Another structure of this formula, a measured one (COD 7209401) in space group I4/mmm too but with its atoms arranged differently, lies 92 meV per atom below the crystal."]}, "run_times": {"this_property": ["r²SCAN single point with electric field gradients (5 atoms, 4,000 k-points): 57 s on 4 vCPUs (Intel Xeon).", "r²SCAN single point with electric field gradients on a coarser k-mesh as a check (5 atoms, 1,944 k-points): 28 s on 4 vCPUs (Intel Xeon).", "r²SCAN single point (5 atoms, 864 k-points): 13 s on 4 vCPUs (Intel Xeon).", "Together these used 6.5 vCPU-minutes."]}}